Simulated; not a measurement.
{"formula": "MgZnGeO4", "space_group": "P4_122", "property": "Bader charges", "method": {"name": "r²SCAN, with Bader's analysis of the density", "program": "our DFT code", "known_error": "In our tests on over 100 crystals, our DFT code's and VASP's mean charges of an element differed by 0.01 e in the median, and by about 0.3 e at most, in perchlorates, where our DFT code's match a calculation with all the electrons."}, "notes": ["Sites are numbered by element in the order of the structure's list, and are given only where an element's atoms differ by 0.05 e or more.", "A Bader charge is not an oxidation state: in a salt it's usually smaller, and in an alloy it also counts how the atoms share the space.", "Our own script averages the atoms' charges, and gives any maximum of the density on a bond between two like atoms of a non-metal or metalloid to those atoms.", "The remaining notes are on the crystal's structure and ground state.", "The gap in r²SCAN is typically 20 to 30% too narrow, by our tests."], "structure": {"cell": {"a": 5.895, "c": 8.255}, "sites": [["Mg", "4a", 0, 0.2494, 0], ["Zn", "4c", 0.249, 0.249, 0.375], ["Ge", "4b", 0.5, 0.246, 0], ["O", "8d", 0.0327, 0.2676, 0.7504], ["O", "8d", 0.2679, 0.4812, 0.9809]], "relaxed_in": "r²SCAN", "starting_structure": "a calculated one from the Open Quantum Materials Database"}, "values": {"mean_charges_e": {"Mg": 1.75, "Zn": 1.34, "Ge": 2.51, "O": -1.4}, "charges_of_unlike_sites_e": {"O1": -1.44, "O2": -1.36}, "mean_basin_volumes_Å3": {"Mg": 4.5, "Zn": 10.7, "Ge": 6.1, "O": 12.6}}, "ground_state": {"method": "r²SCAN", "program": "our DFT code", "energy_above_hull_meV_per_atom": 0, "magnetic_order": "none"}, "run_times": {"this_property": ["Our DFT code, r²SCAN single point with Bader charges (28 atoms, 150 k-points): 52 s on 4 vCPUs (AMD EPYC)."]}}